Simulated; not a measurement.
{"formula": "Sr2ZnSbO6", "space_group": "R-3", "property": "magnetic ground state among collinear orders", "method": {"name": "r²SCAN", "program": "dft", "known_error": "On oxides and halides that come out as metals without a U in our tests, it told rightly whether a magnet has a net moment or is an antiferromagnet in 25 of 44, and gave moments to 32 of 38 that have no magnetic order. Its competing phases and elements may have used any of our builds. Put on one zero, their energies agreed within 0.13 meV per atom in nine of ten, but about one magnetic run in fifty ended in another state."}, "notes": ["The moments are spins alone, and a site's is that within a sphere whose radius is about 0.4 of its atom's shortest bond.", "The values with spin–orbit coupling rest on a further run, with no atom moved and the spins started along c. All the others leave it out.", "r²SCAN can give a metal moments that are too large, or that the real one lacks, and can choose the wrong order."], "caution": "Some of these results are doubtful; see the notes after them.", "values": {"magnetic_order": "ferromagnetic", "kind_of_order_is_decided_in_this_method": true, "net_moment_μB_per_formula_unit": 1.0, "magnetisation_T": 0.092, "site_moments_μB": {"Zn": 0.09, "O": 0.15}, "spin_polarisation_at_fermi_level_percent": -92, "whole_band_gap_of_the_insulating_spin_eV": 3.39, "with_spin_orbit": {"net_spin_moment_μB_per_formula_unit": 0.99}, "without_it_on_the_same_k_points": {"net_spin_moment_μB_per_formula_unit": 1.0}, "list_of_orders": [{"order": "parallel spins", "energy_meV_per_magnetic_atom": 0}, {"order": "no moments", "energy_meV_per_magnetic_atom": 29}]}, "structure": {"cell": {"a": 5.678, "c": 13.643}, "sites": [["Sr", "6c", 0, 0, 0.2491], ["Zn", "3a", 0, 0, 0], ["Sb", "3b", 0, 0, 0.5], ["O", "18f", 0.0068, 0.4557, 0.2485]], "relaxed_in": "r²SCAN", "starting_structure": "a calculated one from the Alexandria database"}, "ground_state": {"method": "r²SCAN", "program": "dft", "energy_above_hull_meV_per_atom": 66}, "notes_on_the_results": {"notes": ["By their coarse meshes of k-points, the list's energies can be several meV off.", "The polarisation is averaged over about 0.1 eV, and is negative since it favours the minority spin.", "The crystal's relaxation began in space group P-1 with 10 atoms in the primitive cell, and ended within 0.03 Å of the higher symmetry of space group R-3.", "This is the lowest state found from five collinear starts. The list's distances and energies, per Zn, are from rougher runs with fewer k-points, on the structure relaxed from parallel spins. With the two compared states relaxed and with the full k-points, the best other state lies 28 meV per Zn higher.", "It is a half-metal, with its gap in the majority spin. The polarisation's average reaches an edge of that gap, so the polarisation isn't a half-metal's 100% in the other spin, and the crystal may only be near one. The crystal's carriers and moments are those of holes in its anions' p bands. A functional without exact exchange spreads such holes too far, and so can a hybrid on the same symmetric structure. A real crystal would probably trap them, on single anions or in bonds between two, and not be a magnetic metal."]}}